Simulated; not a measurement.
{"formula": "Nb3In", "space_group": "Pm-3n", "property": "surface energy and work function", "of": {"face": "(1 1 0)", "terminations": ["half a plane of Nb, with In at 0.94 Å beneath it as cut", "half a plane of Nb, with Nb at 0.94 Å and Nb at 1.88 Å beneath it as cut"]}, "method": {"name": "r²SCAN on a slab", "program": "dft", "known_error": "In our r²SCAN tests, work functions were 0.2 eV too low on average and up to 0.7 (37 faces of 16 crystals), and five elements' mean surface energies within 21% of measurement; compounds' are untested."}, "notes": ["The surface stress is rough: in our test on one face of a metal, it went from 0.8 to 1.9 N/m with the mesh and the thickness.", "The cut leaves half of one plane on each side, and a face that ends in a whole plane can have very different values.", "The cut breaks 30.1 Nb–Nb (2.65 to 3.25 Å) and 25.1 Nb–In (2.97 Å) bonds per nm², for the two new faces together.", "The slab's two sides differ, so its energy and stress are their means, and any pair of numbers is in the order of the terminations.", "The slab is bare and stoichiometric. A learned potential (PET-OMat) chose its cut and starting positions, from which r²SCAN relaxed it, with its middle held. A reconstruction may have been missed, and no other thickness was tried.", "The remaining notes are on the crystal's structure and ground state.", "A real form can lie above another if it is made at high pressure or temperature. DFT can also misrank two forms, as r²SCAN puts rutile above anatase, and hcp Co above bcc."], "structure": {"cell": {"a": 5.306}, "sites": [["Nb", "6c", 0.25, 0, 0.5], ["In", "2a", 0, 0, 0]], "relaxed_in": "r²SCAN", "starting_structure": "a measured one from the Crystallography Open Database", "slab": {"atoms": 48, "thickness_A": 11.3, "surface_cell": {"a": 5.31, "b": 15.01, "gamma": 90.0}}}, "values": {"mean_surface_energy_J_per_m2": 2.08, "work_function_eV": [3.95, 3.74], "mean_tensile_surface_stress_averaged_over_directions_N_per_m": 1.5, "outer_atoms_move_out_from_slab_middle_A": [{"Nb": -0.36}, {"Nb": -0.16}]}, "ground_state": {"method": "r²SCAN", "program": "dft", "energy_above_hull_meV_per_atom": 33, "magnetic_order": "none"}, "notes_on_the_results": {"notes": ["Another cut of this face gives 2.13 J/m², as the mean of its two sides.", "Another cut of this face gives 2.16 J/m².", "The remaining notes are on the crystal's structure and ground state.", "The crystal lies 33 meV per atom above another structure of this formula, one from Alexandria in space group P4/mmm."]}, "run_times": {"this_property": ["The learned potential PET-OMat, screening and relaxations of candidate slabs, 3 runs (at most 112 atoms): from 54 s (1 face) to 2.1 min (8 faces) on 16 vCPUs, summing to 4.0 min.", "r²SCAN relaxation in a fixed cell, 6 runs (cell with vacuum): from 3.5 min (24 atoms, 35 k-points, 5 steps) to 15 min (48 atoms, 21 k-points, 6 steps) on 16 vCPUs, summing to 45 min.", "r²SCAN single point, 8 runs: from 41 s (16 atoms, 832 k-points) to 4.5 min (48 atoms, 44 k-points, cell with vacuum) on 16 vCPUs, summing to 15 min.", "r²SCAN single point, 3 runs (8 atoms): from 33 s (1,573 k-points) to 2.8 min (1,440 k-points) on 4 vCPUs (Intel Xeon), summing to 4.9 min.", "Together these used 17 vCPU-hours.", "These runs were for 6 cuts of its faces together."]}}